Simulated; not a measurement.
{"formula": "CeYGeCl2", "space_group": "P3m1", "property": "orbital make-up of the electronic states", "method": {"name": "r²SCAN+rVV10, with Löwdin's projections of the states", "program": "our DFT code", "known_error": "In our tests on 61 crystals, our DFT code and VASP agreed within 0.05 eV on a centre and 1 point on a share nine times in ten, but another choice of orbitals often changes a share by 10 to 60% of itself, and typically moves a centre by 0.1 eV, or by 0.3 for an early metal's d and 0.7 for a metal's p."}, "notes": ["Our DFT code projects the states on free atoms' orbitals, made orthogonal by Löwdin's method, and our own script averages over energy, so counts and shares are approximate.", "A shell's centre is the mean energy of the middle 80% of its filled states, over all its element's atoms, and its marks are the means around their 10% and 90% points. Its count includes its share of the bonds, so a formally empty shell has one too.", "Energies are from the valence-band top, and states are counted down to −12 eV, or −17 for Ce 5d, Y 4d, Ge 4s, Ge 4p and Cl 3p. A shell may have gaps between its marks, so its centre is a mean and needn't be a level. Weight in a distant band can pull a mark far out, and the centre too.", "The shares of the highest filled and the lowest empty state are means over any states that are degenerate with them. Those within 0.3 eV can differ, since a flatter band nearby can outweigh that state.", "The rest of the states lies in shells that aren't named, such as most elements' outer s, or in no orbital, as between the atoms. Most metals' empty p shells aren't projected on, so their neighbours' counts and shares take in part of that weight.", "The d shells of Ce and Y are wide enough to take in part of the neighbours' states, so their weight in the filled states can be too high.", "These states are calculated without spin–orbit coupling, which would split Ce 4f.", "The remaining notes are on the crystal's structure and ground state.", "r²SCAN leaves the 4f electron of trivalent Ce at the Fermi level, which can make an insulator a metal. A partly filled 4f shell has several states in r²SCAN, and a calculation can end in one that is up to 0.1 eV per atom above the lowest.", "Beside the open 4f shell of trivalent Ce, Eu or Yb, the gap in r²SCAN+rVV10 usually opens at the 4f levels, and was 4 to 8 times too narrow in our tests on five oxides.", "r²SCAN+rVV10 can choose the wrong magnetic order, or give one to a crystal that really has none."], "caution": "The crystal's structure or ground state is in some doubt; see the notes after the results.", "structure": {"cell": {"a": 4.193, "c": 9.079}, "sites": [["Ce", "1a", 0, 0, 0], ["Y", "1b", "1/3", "2/3", 0.3641], ["Ge", "1c", "2/3", "1/3", 0.1882], ["Cl", "1a", 0, 0, 0.5267], ["Cl", "1b", "1/3", "2/3", 0.823]], "relaxed_in": "r²SCAN+rVV10", "starting_structure": "a calculated one from the Open Quantum Materials Database"}, "values": {"filled_shells": {"Ce 5d": {"electrons_per_atom": 1.8, "centre_eV": -2.98, "lower_mark_eV": null, "upper_mark_eV": -0.7}, "Ce 4f": {"electrons_per_atom": 1.2, "centre_eV": -0.13, "lower_mark_eV": -1.5, "upper_mark_eV": 0.0}, "Y 4d": {"electrons_per_atom": 1.7, "centre_eV": -2.73, "lower_mark_eV": -6.8, "upper_mark_eV": -0.7}, "Ge 4s": {"electrons_per_atom": 1.3, "centre_eV": -7.7, "lower_mark_eV": -8.1, "upper_mark_eV": -6.6}, "Ge 4p": {"electrons_per_atom": 3.2, "centre_eV": -1.32, "lower_mark_eV": -2.2, "upper_mark_eV": -0.6}, "Cl 3p": {"electrons_per_atom": 5.4, "centre_eV": -5.26, "lower_mark_eV": -5.9, "upper_mark_eV": -4.7}}, "shares_within_0.3_eV_of_the_valence_band_top_percent": {"Ce 4f": 97, "Ce 5d": 1, "Y 4d": 1, "Ge 4p": 1}, "shares_within_0.3_eV_of_the_conduction_band_bottom_percent": {"Y 4d": 42, "Ce 5d": 41, "Ce 4f": 6, "Cl 3p": 5, "Ge 4p": 3, "the rest": 3}, "shares_of_the_highest_filled_state_percent": {"Ce 4f": 99}, "shares_of_the_lowest_empty_state_percent": {"Y 4d": 46, "Ce 5d": 45, "Cl 3p": 4, "Ce 4f": 1, "Ge 4p": 1, "the rest": 3}}, "ground_state": {"method": "r²SCAN+rVV10", "program": "our DFT code", "energy_above_hull_meV_per_atom": 18, "magnetic_order": "antiferromagnetic", "kind_of_order_is_decided_in_this_method": false}, "notes_on_the_results": {"notes": ["Part of Ce 5d lies far down, among the s bands, which pull its lower mark down to −7.9 eV, so that isn't given as a value.", "The remaining notes are on the crystal's structure and ground state.", "The magnetic order is undecided, since the lowest states are too close to rank with confidence."]}, "run_times": {"this_property": ["Our DFT code, r²SCAN+rVV10 single point with density of states (20 atoms, 4×4×4 k-mesh, 8×8×8 k-mesh for the density of states, spin-polarised): 6.9 min on 16 vCPUs (Intel Xeon)."]}}